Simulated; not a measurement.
{"material": "amorphous SiO₂/largely crystalline HfO₂ with an oxide layer of 75% Ac and 25% Ce", "family": "dipole layers between amorphous silica and largely crystalline hafnia", "design": {"dopant": "Ac", "codopant": "Ce", "share": 25}, "added_cations_1e14_per_cm2": {"Ac": 5.44, "Ce": 1.81}, "method": "Learned potentials made this structure. NEP89 quenched the two films, and PET-MAD relaxed them, and then, with every mass set to 25 u, melted the middle of the stack at 5000 K, held it at 3200 K for 4.5 ps, cooled it to 1400 K in 9 ps and then to 100 K, and relaxed it. r²SCAN at 500 eV (PAW, Γ point, dipole correction) then relaxed it for up to 12 steps, towards 0.12 eV/Å. Atoms tagged 0 stayed where the potentials put them, and those tagged 2 moved as one body. The undoped stacks' and crystalline oxides' values were calculated beforehand in the DFT code, with the same PAW files. A threshold shift is the vacuum step of a blank, which is the same stack with a layer of HfO₂, less this stack's.", "check_against_measurements": "This method missed its check: for six elements, differences between mean shifts were 0.32 V off, where 0.25 was allowed and predicting no change gives 0.44. That supports a large change's direction, and not its size. The other quantities are unchecked. No measured shift was compared for Ac. No measured shift was compared for Ce.", "limits": "There is no silicon channel, gate metal or fixed charge, and the layer was put at the interface by hand. The potentials have no explicit long-range electrostatics. PET-MAD's energies favour large dipoles more than r²SCAN's do, so it probably exaggerates differences between layers. The slab's free faces can set its gap. The melt's height is fixed by an assumed volume for each oxide, which the added thickness mostly repeats.", "note": "This is one small glass. Its step scatters from glass to glass by 0.6 to 1.2 V, depending on the layer, so only the mean of many is a prediction. A state's shares are as the DFT code divides it among the atoms, and another division would give other shares.", "zero_of_the_shifts": "The blank only adds HfO₂ to HfO₂, which should shift nothing, yet its vacuum step lies 0.26 ± 0.05 V from that of the stack with no layer, for an unknown cause. So the zero of these shifts is unsure by about that much, and those from the blank were mostly more negative than the measured ones.", "threshold_shift_of_all_cells_V": {"mean": -0.518, "standard_error": 0.067, "cells": 126, "mean_from_the_stack_with_no_layer": -0.249}, "r2SCAN": {"vacuum_step_hafnia_less_silica_eV": -0.451, "slab_gap_eV": 1.742, "highest_filled_state_shares": {"O": 0.94, "Si": 0.0, "Hf": 0.02, "Ac": 0.03, "Ce": 0.0}, "lowest_empty_state_shares": {"O": 0.06, "Si": 0.0, "Hf": 0.01, "Ac": 0.0, "Ce": 0.93}, "threshold_shift_V": -1.404, "largest_force_left_eV_per_angstrom": 0.041, "dopants": {"Ac": {"effective_coordination_number": 5.55, "oxygen_bond_angstrom": 2.53, "share_of_its_oxygens_on_Si": 0.5, "share_of_its_oxygens_on_Hf": 0.54}, "Ce": {"effective_coordination_number": 6.79, "oxygen_bond_angstrom": 2.294, "share_of_its_oxygens_on_Si": 0.0, "share_of_its_oxygens_on_Hf": 1.0}}, "Si_O_Si_bridges": 43, "oxygens_on_one_Si": 10, "O_O_bonds": 0}, "structure_from_the_learned_potentials": {"cell_angstrom": [10.5, 10.5, 30.0], "elements": "O O O O O O O O O O Si O O Si O Si O Si Si Si O O Si O Si Si O O O O O O O O O Si Si Si Si O O O O Si Si Si Si O O O O O O Si O Si Si Si O Si Si O O O Si O O O O O O O Hf O O Hf O O O Hf Hf O Hf O Hf Hf Hf Hf O Hf O O Hf O O O Hf Hf Hf O O O O O O O O O O O O Hf Hf O Hf Hf O O O Hf O O Hf O O O O O Hf O O O O O O Hf O O Hf O O O O Hf Ac O Ac O O Ce Ac Ce O O O Ac O Ac O O Ac O O O O", "tags": "000000101001100110010111001110000001011111110011010100101011101010111111111211222211112211212122112222211112221211221211111121212122122122112222111111111111111111111", "positions_angstrom": [[5.554, 1.892, 6.411], [6.562, 4.452, 5.903], [10.26, 9.547, 7.849], [0.335, 1.472, 8.967], [4.855, 10.169, 7.776], [3.696, 0.195, 5.435], [9.504, 2.472, 11.552], [0.95, 10.071, 5.522], [3.484, 8.211, 10.919], [6.982, 8.707, 7.877], [5.445, 3.518, 6.705], [4.101, 3.254, 17.18], [4.968, 1.513, 11.144], [2.313, 3.588, 6.339], [0.058, 5.784, 8.114], [3.577, 7.033, 9.776], [2.306, 5.423, 12.721], [0.138, 5.9, 6.5], [1.889, 1.726, 8.571], [4.396, 8.38, 12.276], [4.656, 7.613, 8.681], [2.298, 6.443, 8.965], [2.709, 3.253, 16.323], [8.215, 3.795, 9.632], [2.177, 0.62, 5.895], [10.296, 10.442, 9.177], [9.332, 5.127, 11.748], [2.715, 1.134, 12.652], [7.236, 5.793, 13.315], [8.821, 9.131, 5.818], [3.919, 3.954, 6.248], [5.776, 3.847, 8.295], [0.394, 7.495, 6.15], [2.238, 0.575, 7.504], [6.264, 9.827, 5.635], [5.944, 0.253, 11.372], [7.304, 8.705, 6.263], [3.37, 1.765, 11.342], [0.899, 5.741, 9.461], [2.986, 4.316, 15.133], [8.828, 10.311, 9.935], [6.54, 5.434, 10.536], [3.96, 5.676, 10.563], [3.544, 4.854, 11.892], [7.601, 5.665, 6.346], [6.919, 4.729, 9.099], [8.83, 1.288, 12.558], [5.205, 9.817, 12.513], [7.612, 5.646, 7.968], [4.968, 4.82, 12.683], [9.173, 5.46, 5.899], [9.35, 1.772, 13.994], [2.057, 3.175, 7.887], [10.387, 9.056, 6.306], [0.525, 9.57, 10.392], [5.102, 0.3, 6.291], [6.18, 5.785, 12.123], [5.566, 8.991, 8.641], [0.459, 4.225, 10.047], [9.556, 9.404, 11.113], [9.453, 3.877, 10.667], [7.103, 7.134, 5.808], [3.537, 8.276, 13.615], [1.957, 2.213, 5.473], [9.971, 6.644, 11.888], [1.336, 4.87, 5.989], [5.962, 9.716, 10.091], [10.323, 7.107, 13.372], [3.075, 3.36, 11.522], [0.557, 6.719, 10.698], [2.746, 1.44, 9.888], [9.493, 10.25, 12.497], [6.537, 0.289, 16.787], [8.142, 1.538, 20.741], [8.196, 6.939, 20.874], [1.229, 7.137, 23.033], [4.789, 6.939, 20.907], [6.174, 4.178, 18.664], [8.228, 5.771, 24.508], [9.979, 4.472, 24.137], [4.731, 1.888, 23.036], [4.731, 5.768, 24.505], [3.101, 5.915, 20.419], [10.312, 1.434, 18.591], [9.808, 5.608, 20.465], [9.794, 5.526, 16.646], [6.477, 9.72, 24.134], [6.482, 4.475, 24.135], [4.634, 9.599, 19.956], [6.386, 0.18, 20.302], [6.477, 8.248, 22.743], [9.798, 9.171, 18.379], [1.228, 1.886, 23.037], [3.047, 7.354, 18.799], [1.228, 8.577, 24.558], [8.227, 0.519, 24.512], [1.32, 2.761, 19.1], [1.209, 8.285, 18.164], [9.977, 9.722, 24.136], [2.98, 2.998, 22.751], [9.979, 2.998, 22.749], [8.226, 8.578, 24.555], [4.732, 3.328, 24.562], [10.323, 3.959, 19.552], [1.278, 1.604, 20.91], [0.905, 6.798, 16.844], [4.782, 6.755, 16.59], [4.725, 0.519, 24.507], [9.979, 8.248, 22.745], [2.979, 8.249, 22.745], [2.145, 1.917, 15.486], [8.228, 7.136, 23.03], [4.572, 2.973, 19.248], [1.542, 9.518, 19.9], [4.728, 7.136, 23.031], [2.98, 4.472, 24.138], [8.063, 4.429, 20.539], [1.23, 5.767, 24.506], [8.452, 4.154, 17.162], [8.172, 8.058, 19.102], [1.614, 9.461, 16.688], [1.184, 6.568, 20.832], [4.899, 8.08, 18.143], [1.382, 3.547, 17.224], [8.23, 3.329, 24.562], [8.113, 9.48, 20.558], [9.976, 5.719, 22.55], [4.752, 4.414, 20.711], [8.229, 1.885, 23.037], [4.743, 1.592, 20.913], [1.228, 3.326, 24.565], [2.971, 0.47, 22.551], [2.711, 4.183, 19.492], [2.979, 5.721, 22.551], [9.974, 0.47, 22.552], [3.06, 0.24, 20.447], [4.728, 8.576, 24.559], [6.476, 0.47, 22.551], [6.378, 5.537, 20.398], [6.742, 9.401, 18.461], [1.226, 0.518, 24.51], [6.48, 5.72, 22.548], [6.482, 2.999, 22.748], [2.977, 9.723, 24.136], [6.1, 4.89, 16.312], [7.938, 9.744, 15.716], [2.278, 6.592, 14.91], [6.09, 1.477, 18.745], [9.591, 6.554, 18.688], [10.034, 0.072, 20.328], [3.63, 0.083, 14.879], [8.199, 2.88, 18.882], [0.172, 4.858, 15.007], [3.013, 1.524, 18.913], [7.3, 0.904, 12.045], [8.031, 7.925, 14.143], [5.653, 7.353, 12.142], [10.025, 0.519, 16.276], [8.119, 1.501, 17.137], [4.778, 9.531, 16.799], [1.057, 3.271, 13.561], [5.533, 1.232, 15.412], [6.51, 6.848, 18.756], [8.264, 6.569, 15.985], [8.943, 7.919, 11.411]]}, "structure_after_r2SCAN": {"cell_angstrom": [10.5, 10.5, 30.0], "elements": "O O O O O O O O O O Si O O Si O Si O Si Si Si O O Si O Si Si O O O O O O O O O Si Si Si Si O O O O Si Si Si Si O O O O O O Si O Si Si Si O Si Si O O O Si O O O O O O O Hf O O Hf O O O Hf Hf O Hf O Hf Hf Hf Hf O Hf O O Hf O O O Hf Hf Hf O O O O O O O O O O O O Hf Hf O Hf Hf O O O Hf O O Hf O O O O O Hf O O O O O O Hf O O Hf O O O O Hf Ac O Ac O O Ce Ac Ce O O O Ac O Ac O O Ac O O O O", "tags": "000000101001100110010111001110000001011111110011010100101011101010111111111211222211112211212122112222211112221211221211111121212122122122112222111111111111111111111", "positions_angstrom": [[5.554, 1.892, 6.411], [6.562, 4.452, 5.903], [10.26, 9.547, 7.849], [0.335, 1.472, 8.967], [4.855, 10.169, 7.776], [3.696, 0.195, 5.435], [9.43, 2.446, 11.469], [0.95, 10.071, 5.522], [3.472, 8.168, 10.887], [6.982, 8.707, 7.877], [5.445, 3.518, 6.705], [3.746, 3.118, 17.014], [4.896, 1.47, 11.164], [2.313, 3.588, 6.339], [0.058, 5.784, 8.114], [3.574, 7.001, 9.75], [2.185, 5.402, 12.55], [0.138, 5.9, 6.5], [1.889, 1.726, 8.571], [4.348, 8.304, 12.266], [4.656, 7.613, 8.681], [2.291, 6.415, 8.946], [2.362, 3.145, 16.153], [8.201, 3.775, 9.57], [2.177, 0.62, 5.895], [10.296, 10.442, 9.177], [9.284, 5.13, 11.668], [2.56, 1.098, 12.559], [7.157, 5.588, 13.271], [8.821, 9.131, 5.818], [3.919, 3.954, 6.248], [5.776, 3.847, 8.295], [0.394, 7.495, 6.15], [2.238, 0.575, 7.504], [6.264, 9.827, 5.635], [5.863, 0.211, 11.368], [7.304, 8.705, 6.263], [3.3, 1.729, 11.309], [0.893, 5.727, 9.46], [2.668, 4.194, 14.959], [8.805, 10.323, 9.881], [6.512, 5.403, 10.519], [3.969, 5.635, 10.508], [3.454, 4.807, 11.811], [7.601, 5.665, 6.346], [6.919, 4.729, 9.099], [8.725, 1.273, 12.481], [5.159, 9.735, 12.487], [7.612, 5.646, 7.968], [4.854, 4.732, 12.641], [9.173, 5.46, 5.899], [9.177, 1.776, 13.92], [2.057, 3.175, 7.887], [10.387, 9.056, 6.306], [0.485, 9.562, 10.398], [5.102, 0.3, 6.291], [6.092, 5.67, 12.105], [5.566, 8.991, 8.641], [0.444, 4.206, 10.026], [9.487, 9.388, 11.07], [9.423, 3.868, 10.616], [7.103, 7.134, 5.808], [3.435, 8.192, 13.554], [1.957, 2.213, 5.473], [9.905, 6.653, 11.813], [1.336, 4.87, 5.989], [5.942, 9.694, 10.08], [10.239, 7.171, 13.276], [3.01, 3.324, 11.392], [0.511, 6.738, 10.645], [2.76, 1.36, 9.836], [9.402, 10.24, 12.448], [6.245, 0.132, 16.603], [7.817, 1.28, 20.5], [7.857, 6.708, 20.638], [0.89, 6.877, 22.791], [4.468, 6.702, 20.68], [5.889, 3.926, 18.451], [7.889, 5.512, 24.267], [9.64, 4.212, 23.896], [4.392, 1.628, 22.794], [4.392, 5.509, 24.264], [2.767, 5.707, 20.18], [10.021, 1.206, 18.375], [9.478, 5.368, 20.238], [9.516, 5.333, 16.446], [6.138, 9.461, 23.893], [6.142, 4.216, 23.894], [4.312, 9.378, 19.735], [6.072, -0.067, 20.063], [6.138, 7.989, 22.502], [9.515, 8.917, 18.185], [0.889, 1.627, 22.796], [2.751, 7.16, 18.601], [0.888, 8.317, 24.316], [7.888, 0.259, 24.271], [1.003, 2.553, 18.887], [0.938, 8.1, 17.951], [9.638, 9.463, 23.894], [2.641, 2.738, 22.51], [9.64, 2.739, 22.508], [7.887, 8.318, 24.314], [4.393, 3.069, 24.321], [9.982, 3.697, 19.38], [0.953, 1.37, 20.679], [0.644, 6.538, 16.781], [4.426, 6.592, 16.361], [4.386, 0.259, 24.266], [9.64, 7.988, 22.504], [2.64, 7.99, 22.504], [1.788, 1.802, 15.346], [7.889, 6.877, 22.789], [4.259, 2.752, 19.018], [1.216, 9.308, 19.695], [4.389, 6.877, 22.79], [2.641, 4.212, 23.896], [7.734, 4.2, 20.341], [0.89, 5.508, 24.265], [8.157, 3.948, 16.902], [7.855, 7.804, 18.844], [1.346, 9.2, 16.412], [0.849, 6.347, 20.606], [4.596, 7.871, 17.906], [1.028, 3.442, 17.054], [7.89, 3.07, 24.321], [7.803, 9.228, 20.317], [9.637, 5.46, 22.309], [4.433, 4.19, 20.472], [7.89, 1.626, 22.796], [4.412, 1.361, 20.682], [0.889, 3.066, 24.324], [2.632, 0.211, 22.31], [2.376, 3.947, 19.332], [2.64, 5.462, 22.31], [9.635, 0.21, 22.311], [2.739, 0.023, 20.207], [4.389, 8.317, 24.317], [6.137, 0.211, 22.31], [6.056, 5.305, 20.15], [6.441, 9.17, 18.241], [0.887, 0.258, 24.268], [6.141, 5.461, 22.306], [6.142, 2.739, 22.507], [2.638, 9.464, 23.894], [5.844, 4.719, 16.089], [7.664, 9.632, 15.517], [1.998, 6.542, 14.782], [5.765, 1.242, 18.522], [9.222, 6.274, 18.48], [9.692, -0.149, 20.077], [3.315, -0.031, 14.783], [7.883, 2.688, 18.651], [-0.104, 4.825, 14.766], [2.686, 1.298, 18.67], [7.218, 0.889, 11.971], [7.812, 7.828, 14.01], [5.606, 7.261, 12.173], [9.777, 0.387, 16.055], [7.841, 1.314, 16.983], [4.498, 9.378, 16.624], [0.89, 3.224, 13.379], [5.276, 1.13, 15.268], [6.178, 6.607, 18.504], [8.018, 6.492, 15.9], [8.86, 7.898, 11.292]]}, "run_times": ["melt and quench of 2 cells with the learned potential PET-MAD, 64 runs (165 atoms): 2,107 to 7,137 s each on 4 vCPUs (AMD EPYC, Intel Xeon).", "r²SCAN relaxation, 128 runs (165 atoms): 450 to 18,720 s each on 16 vCPUs (AMD EPYC, Intel Xeon).", "HSE06 single point, 4 runs (165 atoms): 809 to 3,202 s each on 16 vCPUs (AMD EPYC, Intel Xeon)."]}